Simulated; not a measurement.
{"series": "Ions by the loss of X from Hf(OH)2X, in the gas", "what_changes": "the ligand X", "about": "These values are gathered from the members' own records, and the series may have further members that aren't given here. A pair of members is compared in the methods that have both. The methods disagree on it if two put it in opposite orders, each by more than any stated margin, and it's otherwise too close to tell if one is within that margin. Signs are counted likewise. A percentage is null where the mean size is within the margin. Agreement between methods doesn't show that they're right.", "quantities": [{"quantity": "the threshold at 0 K of dissociative attachment, with the electron on what is lost, in eV", "methods_and_checks": ["A threshold is the least energy that an electron has to bring for the parts at rest, with no barrier or resonance calculated, and a negative one means that the step gives out energy. Single points in PySCF, in a triple-zeta basis with diffuse functions (quadruple zeta for CCSD(T)), on ωB97X-D3(BJ) structures, with a shared spin–orbit shift and, unless the value is vertical, zero-point energy. A member may never have been made. Each ion has the lowest form that any start reached. Other isomers weren't searched for, and may lie lower. Thresholds of attachment aren't checked against measurements."], "members": [{"member": "e⁻ + HfCp(OH)2 → Hf(OH)2 + Cp⁻ (X = Cp)", "ωB97M-V": 2.36, "PBE0-D3(BJ)": 2.58, "r²SCAN-D4": 2.89, "B2GP-PLYP-D3(BJ)": 2.49, "CCSD(T)": 2.31}, {"member": "e⁻ + HfF(OH)2 → Hf(OH)2 + F⁻ (X = F)", "ωB97M-V": 3.23, "PBE0-D3(BJ)": 3.5, "r²SCAN-D4": 3.9, "B2GP-PLYP-D3(BJ)": 3.31, "CCSD(T)": 3.22}, {"member": "e⁻ + HfCl(OH)2 → Hf(OH)2 + Cl⁻ (X = Cl)", "ωB97M-V": 1.45, "PBE0-D3(BJ)": 1.74, "r²SCAN-D4": 2.08, "B2GP-PLYP-D3(BJ)": 1.61, "CCSD(T)": 1.45}, {"member": "e⁻ + Hf(NMe2)(OH)2 → Hf(OH)2 + NMe2⁻ (X = NMe2, dimethylamido)", "ωB97M-V": 3.18, "PBE0-D3(BJ)": 3.44, "r²SCAN-D4": 3.72, "B2GP-PLYP-D3(BJ)": 3.38, "CCSD(T)": 3.19}, {"member": "e⁻ + Hf(OH)3 → Hf(OH)2 + OH⁻ (X = OH, hydroxo)", "ωB97M-V": 3.63, "PBE0-D3(BJ)": 3.9, "r²SCAN-D4": 4.25, "B2GP-PLYP-D3(BJ)": 3.72, "CCSD(T)": 3.56}], "agreement": {"margin": 0.05, "all methods": {"on_each_member's_sign": {"agree": 5, "disagree": 0}, "on_each_pair's_order": {"agree": 9, "disagree": 1}}, "PBE0-D3(BJ) against ωB97M-V": {"on_each_member's_sign": {"agree": 5, "disagree": 0}, "on_each_pair's_order": {"agree": 9, "disagree": 0, "too_close_to_tell": 1}, "mean_difference": 0.262, "mean_absolute_difference_as_percent_of_the_mean_size": 9.5, "mean_absolute_difference_in_changes_between_members_as_percent_of_their_mean_size": 2.9}, "r²SCAN-D4 against ωB97M-V": {"on_each_member's_sign": {"agree": 5, "disagree": 0}, "on_each_pair's_order": {"agree": 9, "disagree": 0, "too_close_to_tell": 1}, "mean_difference": 0.598, "mean_absolute_difference_as_percent_of_the_mean_size": 21.6, "mean_absolute_difference_in_changes_between_members_as_percent_of_their_mean_size": 7.1}, "B2GP-PLYP-D3(BJ) against ωB97M-V": {"on_each_member's_sign": {"agree": 5, "disagree": 0}, "on_each_pair's_order": {"agree": 9, "disagree": 0, "too_close_to_tell": 1}, "mean_difference": 0.132, "mean_absolute_difference_as_percent_of_the_mean_size": 4.8, "mean_absolute_difference_in_changes_between_members_as_percent_of_their_mean_size": 5.9}, "CCSD(T) against ωB97M-V": {"on_each_member's_sign": {"agree": 5, "disagree": 0}, "on_each_pair's_order": {"agree": 9, "disagree": 0, "too_close_to_tell": 1}, "mean_difference": -0.024, "mean_absolute_difference_as_percent_of_the_mean_size": 1.0, "mean_absolute_difference_in_changes_between_members_as_percent_of_their_mean_size": 4.0}}}, {"quantity": "the threshold at 0 K of dissociative ionisation, in eV", "methods_and_checks": ["A threshold is the least energy that an electron has to bring for the parts at rest, with no barrier or resonance calculated, and a negative one means that the step gives out energy. Single points in PySCF, in a triple-zeta basis with diffuse functions (quadruple zeta for CCSD(T)), on ωB97X-D3(BJ) structures, with a shared spin–orbit shift and, unless the value is vertical, zero-point energy. A member may never have been made. Each ion has the lowest form that any start reached. Other isomers weren't searched for, and may lie lower. The check that follows covers only the members that are marked as within it. On 16 measured thresholds of dissociative ionisation (of halomethanes, three hydrides and three carbonyls), ωB97M-V is off by a mean of 0.25 eV (2.1%), which passes the limit of 3% that was set beforehand, as do its trends."], "members": [{"member": "e⁻ + HfCp(OH)2 → Hf(OH)2⁺ + Cp + 2 e⁻ (X = Cp)", "ωB97M-V": 10.81, "PBE0-D3(BJ)": 10.69, "r²SCAN-D4": 10.68, "B2GP-PLYP-D3(BJ)": 10.87, "CCSD(T)": 10.85}, {"member": "e⁻ + HfF(OH)2 → Hf(OH)2⁺ + F + 2 e⁻ (X = F)", "ωB97M-V": 13.23, "PBE0-D3(BJ)": 13.09, "r²SCAN-D4": 13.29, "B2GP-PLYP-D3(BJ)": 13.21, "CCSD(T)": 13.29}, {"member": "e⁻ + HfCl(OH)2 → Hf(OH)2⁺ + Cl + 2 e⁻ (X = Cl)", "ωB97M-V": 11.7, "PBE0-D3(BJ)": 11.63, "r²SCAN-D4": 11.76, "B2GP-PLYP-D3(BJ)": 11.67, "CCSD(T)": 11.71}, {"member": "e⁻ + Hf(NMe2)(OH)2 → Hf(OH)2⁺ + NMe2 + 2 e⁻ (X = NMe2, dimethylamido)", "ωB97M-V": 10.31, "PBE0-D3(BJ)": 10.21, "r²SCAN-D4": 10.23, "B2GP-PLYP-D3(BJ)": 10.39, "CCSD(T)": 10.43}, {"member": "e⁻ + Hf(OH)3 → Hf(OH)2⁺ + OH + 2 e⁻ (X = OH, hydroxo)", "ωB97M-V": 12.0, "PBE0-D3(BJ)": 11.85, "r²SCAN-D4": 11.96, "B2GP-PLYP-D3(BJ)": 12.0, "CCSD(T)": 12.07}], "agreement": {"margin": 0.05, "all methods": {"on_each_member's_sign": {"agree": 5, "disagree": 0}, "on_each_pair's_order": {"agree": 10, "disagree": 0}}, "PBE0-D3(BJ) against ωB97M-V": {"on_each_member's_sign": {"agree": 5, "disagree": 0}, "on_each_pair's_order": {"agree": 10, "disagree": 0}, "mean_difference": -0.116, "mean_absolute_difference_as_percent_of_the_mean_size": 1.0, "mean_absolute_difference_in_changes_between_members_as_percent_of_their_mean_size": 2.8}, "r²SCAN-D4 against ωB97M-V": {"on_each_member's_sign": {"agree": 5, "disagree": 0}, "on_each_pair's_order": {"agree": 10, "disagree": 0}, "mean_difference": -0.026, "mean_absolute_difference_as_percent_of_the_mean_size": 0.6, "mean_absolute_difference_in_changes_between_members_as_percent_of_their_mean_size": 7.4}, "B2GP-PLYP-D3(BJ) against ωB97M-V": {"on_each_member's_sign": {"agree": 5, "disagree": 0}, "on_each_pair's_order": {"agree": 10, "disagree": 0}, "mean_difference": 0.018, "mean_absolute_difference_as_percent_of_the_mean_size": 0.3, "mean_absolute_difference_in_changes_between_members_as_percent_of_their_mean_size": 4.3}, "CCSD(T) against ωB97M-V": {"on_each_member's_sign": {"agree": 5, "disagree": 0}, "on_each_pair's_order": {"agree": 10, "disagree": 0}, "mean_difference": 0.06, "mean_absolute_difference_as_percent_of_the_mean_size": 0.5, "mean_absolute_difference_in_changes_between_members_as_percent_of_their_mean_size": 3.6}}}, {"quantity": "the threshold at 0 K of dissociative attachment, with the electron on what remains, in eV", "methods_and_checks": ["A threshold is the least energy that an electron has to bring for the parts at rest, with no barrier or resonance calculated, and a negative one means that the step gives out energy. Single points in PySCF, in a triple-zeta basis with diffuse functions (quadruple zeta for CCSD(T)), on ωB97X-D3(BJ) structures, with a shared spin–orbit shift and, unless the value is vertical, zero-point energy. A member may never have been made. Each ion has the lowest form that any start reached. Other isomers weren't searched for, and may lie lower. Thresholds of attachment aren't checked against measurements."], "members": [{"member": "e⁻ + HfCp(OH)2 → Hf(OH)2⁻ + Cp (X = Cp)", "ωB97M-V": 4.04, "PBE0-D3(BJ)": 4.06, "r²SCAN-D4": 4.09, "B2GP-PLYP-D3(BJ)": 4.18, "CCSD(T)": 3.97}, {"member": "e⁻ + HfF(OH)2 → Hf(OH)2⁻ + F (X = F)", "ωB97M-V": 6.46, "PBE0-D3(BJ)": 6.47, "r²SCAN-D4": 6.7, "B2GP-PLYP-D3(BJ)": 6.52, "CCSD(T)": 6.41}, {"member": "e⁻ + HfCl(OH)2 → Hf(OH)2⁻ + Cl (X = Cl)", "ωB97M-V": 4.93, "PBE0-D3(BJ)": 5.0, "r²SCAN-D4": 5.17, "B2GP-PLYP-D3(BJ)": 4.98, "CCSD(T)": 4.82}, {"member": "e⁻ + Hf(NMe2)(OH)2 → Hf(OH)2⁻ + NMe2 (X = NMe2, dimethylamido)", "ωB97M-V": 3.54, "PBE0-D3(BJ)": 3.59, "r²SCAN-D4": 3.64, "B2GP-PLYP-D3(BJ)": 3.69, "CCSD(T)": 3.54}, {"member": "e⁻ + Hf(OH)3 → Hf(OH)2⁻ + OH (X = OH, hydroxo)", "ωB97M-V": 5.23, "PBE0-D3(BJ)": 5.23, "r²SCAN-D4": 5.37, "B2GP-PLYP-D3(BJ)": 5.31, "CCSD(T)": 5.19}], "agreement": {"margin": 0.05, "all methods": {"on_each_member's_sign": {"agree": 5, "disagree": 0}, "on_each_pair's_order": {"agree": 10, "disagree": 0}}, "PBE0-D3(BJ) against ωB97M-V": {"on_each_member's_sign": {"agree": 5, "disagree": 0}, "on_each_pair's_order": {"agree": 10, "disagree": 0}, "mean_difference": 0.03, "mean_absolute_difference_as_percent_of_the_mean_size": 0.6, "mean_absolute_difference_in_changes_between_members_as_percent_of_their_mean_size": 2.6}, "r²SCAN-D4 against ωB97M-V": {"on_each_member's_sign": {"agree": 5, "disagree": 0}, "on_each_pair's_order": {"agree": 10, "disagree": 0}, "mean_difference": 0.154, "mean_absolute_difference_as_percent_of_the_mean_size": 3.2, "mean_absolute_difference_in_changes_between_members_as_percent_of_their_mean_size": 7.4}, "B2GP-PLYP-D3(BJ) against ωB97M-V": {"on_each_member's_sign": {"agree": 5, "disagree": 0}, "on_each_pair's_order": {"agree": 10, "disagree": 0}, "mean_difference": 0.096, "mean_absolute_difference_as_percent_of_the_mean_size": 2.0, "mean_absolute_difference_in_changes_between_members_as_percent_of_their_mean_size": 4.0}, "CCSD(T) against ωB97M-V": {"on_each_member's_sign": {"agree": 5, "disagree": 0}, "on_each_pair's_order": {"agree": 10, "disagree": 0}, "mean_difference": -0.054, "mean_absolute_difference_as_percent_of_the_mean_size": 1.1, "mean_absolute_difference_in_changes_between_members_as_percent_of_their_mean_size": 3.6}}}]}